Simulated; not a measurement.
{"step": "MoCp(CO)2(NO)* + O* → MoCp(CO)(NO)* + CO2*", "covered_by": "O*, 20 in the cell, or 11.4 a nm²", "abbreviations": {"Cp": "cyclopentadienyl, C5H5"}, "face": "Mo(110)", "about": "Part of a network of reactions for the thermal atomic layer deposition of Mo on itself. The slab was cut from the crystal at rev-vdW-DF2's lattice (a = 3.149 Å), and is 6.7 Å thick, with its lowest 50% of atoms held. In rev-vdW-DF2's tests of this slab with Cl, CO and an adatom, a finer k-mesh than the energies' moved an energy of adsorption by up to 0.03 eV (1.5%), a wider cell (where the site was the same) by 0.02 eV (0.8%), and more held layers by 0.02 eV (0.9%), where the percentages are of those energies' mean size. ", "method": "Plane-wave PAW DFT in our DFT code. rev-vdW-DF2 made the structures and vibrations, from starts that learned potentials proposed, and r²SCAN+rVV10, optB88-vdW and RPBE are single points on those structures. optB88-vdW is close kin to rev-vdW-DF2, so their agreement shows little. RPBE has no dispersion, so it binds large fragments too weakly, to the slab and to each other. A star marks what is adsorbed. Energies are electronic, with no zero-point energy unless they say so. PET-MAD ran with D3 dispersion. The slab is Mo100, with its lowest 50 atoms held, in a cell of 1.75 nm² by 25 Å, with a dipole correction. Its k-mesh is 2×2 shifted for structures and 3×3 for energies, which are extrapolated from a Gaussian smearing of 0.2 eV. Each energy had a search for lower electronic states. rev-vdW-DF2's also tested for a magnet, and the other methods have spin only where it found one. In a bond or a structure the slab's atoms are marked (s) and the layer's (l), and z is from the slab's highest atom under the layer alone. Atoms count as bonded within 1.22 times the sum of their covalent radii plus 0.1 Å, and hollows of different stacking aren't told apart. Wavenumbers are with the slab held still, so by the reduced mass the stretch of a bond to one of its atoms is too low, by up to about half where that atom is much the lighter. The layer is held still too, so the stretch of a heavy atom's bond to one of its light atoms can be several times too low. The layer's copies are spectators, and whatever the equation names is added to them. Every structure has that same count, which stay whole on the slab but are arranged anew, and its energy is taken against the layer alone, as its own search arranged it, which needn't be the lowest way. What is added can squeeze the spectators into the rest of a small cell, which can cost more than on a wide face at this coverage. Only a metal atom that is added, bare or in a complex, may bond to spectators, and not if one of its ligands is their like. Any other bond to one counts as another species, and so as another step. Whether such a layer would form, or last at a process's temperature, isn't tested here. Each reactant and product is at its lowest found, in a cell of its own with the whole layer. But MoCp(CO)2(NO)* was sought by landing the free molecule, so a lower form may lie behind a barrier. A path may pass through such a form, and the values still count from the given one.", "the_layer_alone_in_rev-vdW-DF2": {"copies_by_their_bonds": {"O to 3 Mo": 16, "O to 4 Mo": 4}}, "search": "The learned potential PET-MAD began 18 scans and 40 guesses with the bonds half made, tried tops in 80 further arrangements of the spectators, and refined the lowest. DFT tried 1 of its lowest paths, and a lower one may exist. Moves between sites, of the spectators too, are taken to be faster than the step.", "known_errors": ["Against 15 barriers of small molecules on Ru, Rh, Ir and NiAl, derived from measurements (three are those of functionals that match molecular beams, one of them RPBE), the mean absolute error was 0.41 eV (46% of the mean size) in rev-vdW-DF2, 0.50 (55%) in r²SCAN+rVV10, 0.35 (39%) in optB88-vdW and 0.16 (18%) in RPBE. On average rev-vdW-DF2 put the 7 from the gas 0.56 eV (77%) too low, the 5 splittings on the surface 0.29 eV (31%) too low and the 3 recombinations 0.28 eV (22%) too high. In rev-vdW-DF2, 29 differences between them of over 0.2 eV (0.87 on average) were 58% off, and 86% had the right sign. So rev-vdW-DF2 missed our pass mark (0.2 eV and 25%, with differences under 50% off and 85% right in sign). RPBE met it. Trends between faces are barely tested. No measured case had a halogen, a precursor or a large ligand, or was on Mo or a silicide.", "In all 26 whole reactions that were checked against tabulated enthalpies (of metal halides, carbonyls and RuO₄), all four methods put the way from the gaseous precursor to the film too far uphill, by a mean 1.6 to 1.9 eV a molecule (47% to 57% of the mean size). Their spread doesn't show this error, and how it's shared among the steps is unknown.", "That check is of clean faces. Among spectators only two values were checked, water's binding among O on Ru and CO's barrier to burning among O on Rh (with 0.44 of a layer, against the measured 0.5), and the mean absolute error was 0.18 eV (20% of the mean size) in rev-vdW-DF2, 0.33 (37%) in r²SCAN+rVV10, 0.18 (21%) in optB88-vdW and 0.27 (30%) in RPBE. These are too few for a pass.", "A lower arrangement may exist. A fragment that is no step's reactant has seldom had such a start.", "Of 161 random states and tops on covered faces, a search twice as long from another seed found one lower by over 0.1 eV for 29 (18%), by 1.12 eV at most, and only a higher one for 25. It found one for 1 of the 2 that had none.", "In 14 random cases with no spin in the narrower cells, VASP's r²SCAN+rVV10 gave the saddles' heights over their two ends within 0.008 eV of this program's on average (1.0% of their mean size), and 0.04 eV at worst."], "outcome": "The top is a saddle that was converged on DFT's forces, with a negative curvature along its mode. DFT relaxations from its two sides gave the structures before and after it. Those could stop at 0.05 eV/Å, so either may be a shelf and no true minimum.", "top_above_the_reactants_eV": {"covered": {"rev-vdW-DF2": 2.15, "r²SCAN+rVV10": 2.29, "optB88-vdW": 2.04}}, "rates": {"about": "By transition-state theory, at kT/h over the highest in free energy of the top and the two sides, with no tunnelling, diffusion or count of equivalent paths. Where two fragments meet, a constant is per site, and is to be multiplied by both coverages. The adsorbate's atoms vibrate harmonically on a rigid slab, with imaginary modes and those under 50 cm⁻¹ raised to that, which understates the entropy of what is loosely bound. They leave out the layer's own vibrations and the entropy of its arrangements. The products apart have no energy here, so no rise to them is counted.", "°C": [200, 300, 400], "forward": {"rev-vdW-DF2_zero_point_change_to_the_top_eV": 0.03, "rev-vdW-DF2_prefactor_over_the_top_at_300_°C_per_s": "3.6e+13", "log10_rate_constant_per_s": {"rev-vdW-DF2": [-9.7, -5.6, -2.7], "r²SCAN+rVV10": [-11.2, -6.8, -3.8], "optB88-vdW": [-8.5, -4.6, -1.9], "RPBE": [-3.8, -0.7, 1.4], "range": [7.4, 6.1, 5.2], "range_without_RPBE": [2.7, 2.2, 1.9]}}}, "in_rev-vdW-DF2": {"apart": {"MoCp(CO)2(NO)*": "Mo to 3 Mo; C to 2 Mo; O to 1 Mo; N to 2 Mo; O to 2 Mo", "O*": "O to 3 Mo", "MoCp(CO)(NO)*": "Mo to 4 Mo; C to 3 Mo; O to 1 Mo; N to 3 Mo; O to 2 Mo; Mo to a spectator's O"}, "along_the_path": {"before": {"eV_against_the_top_on_the_structures_mesh": -1.84, "parting_Mo1–C12_Å": 2.03, "forming_C12–O18_Å": 2.67, "bonded": "Mo to 3 Mo; N to 2 Mo; O to 2 Mo; O to 3 Mo"}, "top": {"eV_against_the_top_on_the_structures_mesh": 0.0, "parting_Mo1–C12_Å": 2.61, "forming_C12–O18_Å": 1.22, "bonded": "Mo to 3 Mo; N to 2 Mo; O to 2 Mo"}, "after": {"eV_against_the_top_on_the_structures_mesh": -0.55, "parting_Mo1–C12_Å": 5.43, "forming_C12–O18_Å": 1.17, "bonded": "Mo to 4 Mo; N to 3 Mo; O to 2 Mo"}}, "at_the_top": {"bonds_to_the_slab_Å": {"Mo1–Mo(s)": [2.98, 3.07, 3.19], "N16–Mo(s)": [2.04, 2.04], "O17–Mo(s)": [2.13, 2.14]}, "own_bonds_Å": {"Mo1–C2": 2.41, "Mo1–C4": 2.36, "C2–C4": 1.42, "Mo1–C6": 2.3, "C4–C6": 1.43, "Mo1–C8": 2.28, "C6–C8": 1.44, "Mo1–C10": 2.33, "C2–C10": 1.43, "C8–C10": 1.43, "Mo1–C12": 2.61, "C12–O13": 1.17, "Mo1–C14": 1.97, "C14–O15": 1.17, "Mo1–N16": 2.08, "N16–O17": 1.42, "Mo1–O18": 2.32, "C12–O18": 1.22}, "bader_charge_e": -0.8, "bader_charges_e": {"Mo1": 1.2, "C2": -0.1, "C4": -0.11, "C6": -0.14, "C8": -0.11, "C10": -0.09, "C12": 2.0, "O13": -1.03, "C14": 0.72, "O15": -1.1, "N16": -0.71, "O17": -0.67, "O18": -1.15}, "work_function_eV": {"the_layer_alone": 6.07, "with_it": 5.2}, "wavenumbers_cm-1": "165i 43 54 69 79 90 105 115 121 133 163 213 281 325 339 361 393 408 434 452 454 487 498 506 582 586 594 623 813 816 827 831 864 865 919 945 991 1005 1050 1053 1109 1162 1246 1344 1355 1405 1420 1893 2151 3131 3145 3153 3155 3165", "to_the_nearest_spectators_Å": ["C12–O(l) 2.50", "O17–O(l) 2.60", "N16–O(l) 2.75"], "structure_Å": "Mo1 0.00 0.00 2.53; C2 0.01 -2.18 3.56; H3 0.27 -3.10 3.06; C4 0.90 -1.33 4.26; H5 1.98 -1.48 4.34; C6 0.16 -0.23 4.81; H7 0.55 0.56 5.44; C8 -1.21 -0.40 4.42; H9 -2.04 0.24 4.70; C10 -1.29 -1.59 3.64; H11 -2.19 -1.99 3.19; C12 2.08 1.42 3.24; O13 2.28 2.29 3.98; C14 -0.54 1.87 2.80; O15 -0.88 2.91 3.20; N16 -1.59 -0.26 1.22; O17 -2.95 -0.60 1.46; O18 2.27 0.46 2.50; Mo(s) -0.47 -1.38 -0.07; Mo(s) -1.37 1.33 -0.03; Mo(s) 1.34 1.06 -0.02; Mo(s) -3.15 -2.09 -0.06; Mo(s) -4.06 0.52 0.03; O(l) 1.75 2.70 1.12; O(l) -5.50 -0.23 1.20; O(l) -1.43 -2.99 0.94"}}, "notes": ["Some of the clean face's values are from a cell of another width.", "The clean face's top is no saddle."], "doubts": ["Some of these results are doubtful; see the notes after them."], "notes_on_the_results": {"doubts": ["In rev-vdW-DF2 2 of 4 starts of MoCp(CO)2(NO)* on the clean face didn't stay as they were. The lowest of those became MoCpN(CO)2* + O*, 3.82 eV below the given state, which may be short-lived.", "On PET-MAD 39 of 112 starts of MoCp(CO)2(NO)* on the clean face broke up, so it may split as it lands. Its state is only the lowest that stayed whole."]}, "run_times": ["a search for a fragment's layers with the learned potential PET-MAD (137 atoms): 3,365 s on 16 vCPUs (AMD EPYC).", "anneals by molecular dynamics, and relaxations with a learned potential, and not DFT (120 atoms): 127 s on one shared H100.", "relaxations with a learned potential, and not DFT (120 atoms): 2 s on one shared H100.", "rev-vdW-DF2 relaxation of a slab in our DFT code, 5 runs (120 atoms): 97 to 263 s each on 16 vCPUs (AMD EPYC, Intel Xeon).", "rev-vdW-DF2 single point on a slab in our DFT code, with a search for lower electronic states, 3 runs (120 atoms): 42 to 709 s each on 16 vCPUs (AMD EPYC).", "a search for a fragment's poses with the learned potential PET-MAD (117 atoms): 1,291 s on 16 vCPUs (AMD EPYC).", "a search for a step's saddles with the learned potential PET-MAD, 2 runs (118 to 138 atoms): 5,093 to 5,846 s each on 16 vCPUs (AMD EPYC).", "a search for a fragment's poses among spectators with the learned potential PET-MAD (137 atoms): 1,540 s on 16 vCPUs (Intel Xeon).", "rev-vdW-DF2 search for a saddle and its ends in our DFT code, with the learned potential PET-MAD choosing the steps (138 atoms): 3,249 s on 16 vCPUs (Intel Xeon).", "r²SCAN+rVV10 single point on a slab in our DFT code, with a search for lower electronic states, 2 runs (120 to 138 atoms): 326 to 692 s each on 16 vCPUs (AMD EPYC, Intel Xeon).", "optB88-vdW single point on a slab in our DFT code, with a search for lower electronic states, 2 runs (120 to 138 atoms): 104 to 134 s each on 16 vCPUs (AMD EPYC).", "RPBE single point on a slab in our DFT code, with a search for lower electronic states, 2 runs (120 to 138 atoms): 114 to 129 s each on 16 vCPUs (AMD EPYC, Intel Xeon).", "a run of our DFT code that needed more memory (138 atoms): 440 s on 16 vCPUs (Intel Xeon).", "rev-vdW-DF2 single point on a slab in our DFT code, with a search for lower electronic states (138 atoms): 314 s on 32 vCPUs (AMD EPYC).", "rev-vdW-DF2 force constants of an adsorbate by finite differences in our DFT code, 3 runs (138 atoms): 1,268 to 3,119 s each on 16 vCPUs (AMD EPYC, Intel Xeon)."]}